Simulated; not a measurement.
{"formula": "LiMnPaSe4", "space_group": "Imma", "property": "relaxed structure and formation energy", "method": {"name": "r²SCAN+rVV10", "program": "dft", "known_error": "On compounds of Pa to Cm in our tests, with or without rVV10, it missed over 50 measured formation enthalpies by 0.07 to 0.08 eV per atom and 147 volumes by 2.2% on average. Its competing phases and elements may have used any of our builds. Put on one zero, their energies agreed within 0.13 meV per atom in nine of ten, but about one magnetic run in fifty ended in another state."}, "notes": ["A learned potential took the relaxation's first steps, and DFT finished it. No distortion of lower symmetry was looked for, except any that an order of spins or orbitals brings, so the crystal may be unstable against one.", "The values with spin–orbit coupling rest on a further run, with no atom moved and the spins started along c. All the others leave it out. With Pa to Cm we haven't tested the coupling's effect on the formation energy against measurement, and it can differ much between functionals and between programs.", "The hull is built from a list of measured and predicted phases of these elements, in the same method. Most of those were relaxed by a learned potential and then loosely by DFT, which in a few left the potential's cell as it was.", "In our tests the cohesive energies of 22 transition metals missed by 0.4 eV per atom on average, and a compound carries its elements' errors in proportion.", "In our tests the cohesive energies of Th to Cm missed by up to 1 eV per atom.", "A label such as Se1 counts that element's sites, in the structure's order.", "Our list of phases has no other structure of this formula, so none was compared.", "Few compounds of Pa have been made, so a missing competing phase is likelier than usual.", "Protactinium has no stable isotope, so this crystal is radioactive.", "Its gap is called direct or indirect in the zone of the magnetic cell, which is twice as large as the crystal's primitive cell and folds its bands.", "Without a U, the gap in r²SCAN+rVV10 of a compound with moments on an open d shell can be several times too narrow.", "With spin–orbit coupling a gap in r²SCAN+rVV10 is usually too narrow, so it needn't be nearer the real one than the gap without.", "r²SCAN+rVV10 can choose the wrong magnetic order, or give one to a crystal that really has none."], "caution": "Some of these results are doubtful; see the notes after them.", "values": {"formation_energy_eV_per_atom": -1.318, "energy_above_hull_meV_per_atom": 28, "cohesive_energy_eV_per_atom": 4.57, "band_gap_eV": 0.78, "gap_is_direct": true, "least_direct_gap_eV": 0.78, "density_g_per_cm3": 5.79, "volume_Å3_per_atom": 24.95, "magnetic_order": "antiferromagnetic", "kind_of_order_is_decided_in_this_method": true, "net_moment_μB_per_formula_unit": 0.0, "formation_energy_with_spin_orbit_eV_per_atom": -1.328, "band_gap_with_spin_orbit_eV": 0.61, "dimensions_of_bonding": 3, "is_polar": false, "nearest_neighbours_Å": {"Li–Se": 2.56, "Mn–Se": 2.68, "Pa–Se": 2.72}, "neighbours": {"Li": "4 Se (2 at 2.56 and 2 at 2.61 Å) [LiSe₄, with angles of 102, 106 and 141°]", "Mn": "6 Se (4 at 2.68 and 2 at 2.74 Å) [MnSe₆ octahedron, angles 86 to 94°]", "Pa": "6 Se (2 at 2.72 and 4 at 2.81 Å) [PaSe₆ octahedron, angles 82 to 98°]", "Se1": "1 Li at 2.56 Å, 2 Mn at 2.68 Å and 1 Pa at 2.72 Å", "Se2": "1 Li at 2.61 Å, 1 Mn at 2.74 Å and 2 Pa at 2.81 Å"}, "shortest_distances_of_other_pairs_Å": {"Mn–Pa": 3.9, "Mn–Mn": 3.92}, "lowest_mixture_of_other_formulas": [{"formula": "Li3Mn2PaSe6", "space_group": "C2/m", "share_of_atoms": 0.571, "formation_energy_eV_per_atom": -1.329, "structure_is_from": "Alexandria"}, {"formula": "Pa2Se5", "space_group": "C2/c", "share_of_atoms": 0.333, "formation_energy_eV_per_atom": -1.496, "structure_is_from": "Alexandria"}, {"formula": "MnSe", "space_group": "P6_3/mmc", "share_of_atoms": 0.095, "formation_energy_eV_per_atom": -0.93, "structure_is_from": "the Materials Project"}], "energy_above_that_mixture_meV_per_atom": 28}, "structure": {"cell": {"a": 7.843, "b": 8.477, "c": 10.506}, "sites": [["Li", "4e", 0, 0.25, 0.6604], ["Mn", "4c", 0.25, 0.25, 0.25], ["Pa", "4a", 0, 0, 0], ["Se", "8h", 0, 0.0345, 0.2575], ["Se", "8i", 0.2349, 0.25, 0.9891]], "relaxed_in": "r²SCAN+rVV10", "before_relaxation": {"source": "a calculated one from the Alexandria database", "space_group": "Imma", "cell": {"a": 7.893, "b": 8.506, "c": 10.709}, "sites": [["Li", "4e", 0, 0.25, 0.6587], ["Mn", "4c", 0.25, 0.25, 0.25], ["Pa", "4a", 0, 0, 0], ["Se", "8h", 0, 0.0367, 0.2551], ["Se", "8i", 0.2351, 0.25, 0.9913]]}}, "notes_on_the_results": {"notes": ["Through its 4 Se, Li shares corners with 6 Mn and 6 Pa. Through its 6 Se, Mn shares edges with 2 Mn and 4 Pa, and corners with 6 Li. Through its 6 Se, Pa shares edges with 4 Mn and 2 Pa, and corners with 6 Li.", "The formation energy is relative to bcc Li, antiferromagnetic δ-Mn (lower in r²SCAN+rVV10 than its usual form), tetragonal Pa and trigonal Se.", "Spin–orbit coupling changes the gap by at most a third, and on average narrows the direct gaps by under a third of the least one, so the bands are taken not to be inverted by it. Its band edges weren't searched for again with spin–orbit coupling, so its gap with that may be too wide."]}, "run_times": {"relaxation_and_ground_state": ["The learned potential PET-OMat, first guess at the structure, which DFT may not use (14 atoms): 9 s on 4 vCPUs (Intel Xeon).", "r²SCAN+rVV10 single point (14 atoms, 3×3×3 k-mesh, spin-polarised): 19 s on 4 vCPUs (Intel Xeon).", "r²SCAN+rVV10 single point, 11 runs (spin-polarised): from 7 s (14 atoms, 4×4×4 k-mesh, light settings) to 30 s (28 atoms, 32 k-points, light settings) on 16 vCPUs, summing to 2.9 min.", "r²SCAN+rVV10 relaxation, 2 runs (spin-polarised): 17 s (14 atoms, 4×4×4 k-mesh, 6 steps) and 23 s (28 atoms, 36 k-points, 4 steps) on 16 vCPUs.", "r²SCAN+rVV10 single point with band energies, 3 runs (28 atoms, spin-polarised): from 25 s (64 k-points, bands at 4 k-points) to 71 s (64 k-points, bands at 55 k-points) on 16 vCPUs (Intel Xeon), summing to 2.2 min.", "r²SCAN+rVV10+SOC single point with band energies (28 atoms, 24 k-points, bands at 10 k-points): 70 s on 16 vCPUs (Intel Xeon).", "Together these used 1.9 vCPU-hours."]}}